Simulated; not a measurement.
{"material": "amorphous Sn₅₅Mg₂₉In₁₆ oxide", "family": "amorphous oxide semiconductors", "design": {"base": "Sn", "second": "Mg", "second_percent": 29, "third": "In", "third_percent": 16, "fourth": null, "fourth_percent": 0}, "nominal_atomic_percent": {"In": 6.08, "Mg": 11.03, "O": 61.98, "Sn": 20.91}, "method": "One cell of this glass, which learned potentials quenched from the melt and DFT then relaxed. One cell's values scatter about the glass's. Springs kept the hot anions from pairing. So fast a quench leaves more disorder than a real glass has, and the composition may really crystallise or unmix. VASP then calculated the cells in r²SCAN+rVV10 at one k-point, without spin. A cell counts as relaxed if no force is over 0.15 eV/Å. A learned potential proposes how the ions follow a strain or a field, and directions in which it slides are pinned. That can leave one cell's modulus a fifth too high. The moduli are Voigt's averages, an upper bound. Neighbours are counted within 1.32 times the cation's usual distance to its three nearest anions, and their means are over the cations. The mean bond length averages each kind of bond's median. The formation energy is from the elements' crystals and molecules, whose runs had their own cutoff and k-meshes, with no correction. The electrons' responses are plain r²SCAN's. ε∞ is from our DFT code, by perturbation theory on a 3×3×3 mesh, with the cells as VASP had relaxed them. The ions' part of κ is VASP's, with Born charges from a finite field at one k-point. The spectrum is VASP's, of independent electrons on a 3×3×3 mesh, with the empty bands raised by HSE06's shift. Tauc's line is fitted where α is 30,000 to 200,000 per cm, and no gap is given where it ends well below the cells' lowest transitions. The index is at 633 nm, from our DFT code's ε∞, with that spectrum's dispersion.", "check_against_measurements": {"summary": "Against measurements on dense films and bulk glasses of oxides and oxynitrides, this method's mean error, and its root-mean-square error in a change, were: density 1% low and 5% (45 cases); Young's modulus 18% low and 21% (29 cases); index 1% high and 3% (34 cases); dielectric constant κ 3% low and 37% (76 cases); Tauc gap 13% low and 23% (31 cases, and 1 with no value). Over amorphous materials of all sorts, they were 1% high and 2% for 50 bond lengths, and 1% high and 13% for 53 coordination numbers. No formation energy or thermal conductivity was compared. Those cases had ε∞ from VASP's finite field at one k-point, so the index and κ with our DFT code's ε∞ haven't been compared with measurements.", "properties": {"density": {"bar": "met", "least_change_taken_as_resolved": "12%"}, "Young's modulus": {"bar": "missed, with an error in a change of 21% (23% among films), against a bar of 11% and 64% for predicting no change", "least_change_taken_as_resolved": "26%"}, "refractive index": {"bar": "missed, with an error in a change of 4.1% among films, against a bar of 3.5% and 19% for predicting no change", "least_change_taken_as_resolved": "7%"}, "dielectric constant κ": {"bar": "missed, with an error in a change of 37% (45% among films), against a bar of 15% and 90% for predicting no change", "least_change_taken_as_resolved": "57%"}, "mean bond length": {"bar": "missed, with an error in a change of 2.7% among films, against a bar of 2% and 22% for predicting no change", "least_change_taken_as_resolved": "4%"}, "mean coordination number": {"bar": "missed, with an error in a change of 13% (15% among films), against a bar of 10% and 69% for predicting no change", "least_change_taken_as_resolved": "17%"}}}, "atoms_in_the_cell": {"In": 6, "Mg": 11, "O": 62, "Sn": 21}, "density_g_per_cm3": 5.927, "youngs_modulus_gpa": 126.907, "mean_coordination": 5.526, "mean_bond_length_angstrom": 2.069, "formation_energy_ev_per_atom": -2.048, "static_dielectric_constant": 13.604, "refractive_index": 2.02, "tauc_gap_ev": 2.813, "bulk_modulus_gpa": 119.543, "shear_modulus_gpa": 47.96, "electronic_dielectric_constant": 3.923, "hse06_gap_between_levels_at_gamma_ev": 2.625, "failures": [], "structure_from_the_learned_potential": {"cubic_cell_side_angstrom": 10.773, "positions_angstrom": {"In": [[4.082, 6.889, 10.577], [4.076, 0.978, 4.637], [1.091, 10.403, 4.165], [9.55, 10.018, 0.937], [0.653, 6.546, 9.773], [1.369, 7.862, 2.126]], "Mg": [[6.328, 2.81, 3.442], [6.99, 2.483, 7.849], [0.501, 4.042, 2.036], [8.496, 8.001, 8.442], [3.075, 6.151, 7.15], [2.28, 0.653, 7.216], [6.265, 7.095, 2.694], [1.355, 6.017, 4.492], [3.683, 8.539, 4.621], [3.219, 2.057, 1.703], [2.127, 9.612, 9.969]], "O": [[10.171, 7.088, 8.01], [2.18, 1.846, 9.036], [7.469, 3.511, 9.538], [0.072, 6.542, 3.105], [0.508, 4.623, 8.904], [5.056, 2.727, 4.962], [5.254, 8.818, 0.16], [6.214, 9.45, 8.192], [6.073, 4.332, 7.102], [10.479, 9.374, 2.732], [7.68, 3.874, 4.516], [5.337, 8.825, 3.035], [9.016, 6.434, 5.282], [7.923, 9.143, 4.41], [0.598, 10.464, 0.005], [10.627, 0.996, 5.288], [1.726, 8.038, 8.872], [2.847, 10.408, 5.536], [10.088, 1.769, 8.578], [4.801, 6.06, 1.72], [2.774, 8.364, 0.653], [6.012, 0.065, 5.162], [2.574, 9.441, 3.026], [0.256, 8.611, 5.144], [3.355, 0.37, 0.418], [7.493, 10.154, 1.423], [10.5, 7.497, 0.568], [8.473, 4.608, 7.332], [8.124, 6.605, 9.861], [2.811, 8.027, 6.439], [8.182, 7.436, 2.387], [10.42, 2.822, 3.33], [4.463, 3.587, 2.551], [10.566, 3.625, 5.805], [5.432, 5.323, 9.992], [4.939, 1.967, 7.788], [7.379, 4.998, 1.328], [2.53, 2.329, 6.116], [1.138, 6.122, 6.408], [3.59, 5.083, 5.567], [1.415, 2.882, 0.609], [4.907, 0.623, 2.656], [1.911, 4.37, 3.501], [5.909, 5.944, 4.236], [9.86, 4.547, 0.779], [8.616, 9.411, 9.886], [4.032, 3.004, 10.698], [8.742, 9.501, 7.067], [7.807, 1.381, 3.512], [9.47, 1.562, 0.579], [3.439, 10.337, 8.546], [2.216, 1.458, 3.412], [4.271, 7.06, 8.525], [2.32, 5.601, 0.001], [0.709, 10.218, 7.532], [6.184, 0.957, 9.898], [8.238, 1.597, 6.523], [6.607, 2.627, 1.418], [5.248, 8.401, 5.901], [7.125, 6.869, 7.307], [2.882, 6.929, 3.627], [3.253, 4.446, 8.104]], "Sn": [[6.758, 9.905, 10.231], [8.867, 6.308, 0.923], [5.484, 4.234, 0.88], [6.745, 10.464, 3.269], [0.384, 1.552, 10.206], [4.018, 5.26, 3.611], [9.786, 0.451, 7.144], [4.082, 9.698, 1.669], [8.308, 3.176, 0.559], [6.994, 5.361, 8.721], [6.94, 9.398, 6.204], [0.866, 8.216, 7.032], [7.271, 5.469, 5.699], [4.252, 1.26, 9.546], [4.229, 3.477, 6.627], [9.01, 2.422, 4.76], [9.478, 7.864, 3.949], [1.252, 2.795, 4.624], [2.332, 3.866, 9.731], [4.328, 8.771, 7.638], [10.34, 5.131, 7.131]]}}, "structure_relaxed_by_dft": {"cubic_cell_side_angstrom": 10.756, "positions_angstrom": {"In": [[4.085, 6.904, 10.53], [4.133, 0.928, 4.7], [1.093, 10.387, 4.165], [9.532, 9.961, 0.946], [0.678, 6.554, 9.749], [1.388, 7.84, 2.106]], "Mg": [[6.312, 2.765, 3.418], [6.986, 2.18, 8.094], [0.466, 4.093, 2.057], [8.543, 8.025, 8.451], [3.096, 6.156, 7.116], [2.238, 0.689, 7.221], [6.267, 7.09, 2.637], [1.368, 5.982, 4.486], [3.656, 8.498, 4.598], [3.181, 2.093, 1.735], [2.123, 9.622, 9.962]], "O": [[10.171, 7.078, 8.008], [2.149, 1.858, 9.035], [7.458, 3.533, 9.514], [0.101, 6.481, 3.049], [0.488, 4.611, 8.895], [5.09, 2.698, 4.979], [5.248, 8.82, 0.173], [6.162, 9.432, 8.19], [5.961, 4.597, 7.021], [10.48, 9.331, 2.722], [7.657, 3.863, 4.486], [5.327, 8.785, 3.031], [9.08, 6.328, 5.196], [7.901, 8.987, 4.406], [0.612, 10.457, 0.055], [10.598, 0.976, 5.291], [1.742, 8.057, 8.856], [2.843, 10.389, 5.58], [9.995, 1.712, 8.637], [4.784, 6.062, 1.689], [2.779, 8.375, 0.648], [6.042, 10.676, 5.235], [2.581, 9.425, 3.038], [0.26, 8.583, 5.118], [3.391, 0.405, 0.443], [7.469, 10.135, 1.429], [10.461, 7.507, 0.531], [8.421, 4.696, 7.307], [8.043, 6.637, 9.803], [2.763, 8.011, 6.412], [8.188, 7.434, 2.33], [10.382, 2.853, 3.35], [4.472, 3.583, 2.547], [10.545, 3.581, 5.851], [5.425, 5.328, 9.954], [4.948, 2.047, 7.813], [7.36, 4.993, 1.329], [2.541, 2.342, 6.118], [1.136, 6.105, 6.397], [3.55, 5.075, 5.515], [1.403, 2.91, 0.631], [4.937, 0.612, 2.71], [1.916, 4.343, 3.477], [5.91, 5.95, 4.176], [9.839, 4.545, 0.736], [8.62, 9.441, 9.855], [4.018, 3.024, 10.676], [8.74, 9.478, 7.054], [7.795, 1.345, 3.549], [9.452, 1.557, 0.635], [3.421, 10.371, 8.547], [2.217, 1.439, 3.433], [4.29, 7.08, 8.487], [2.328, 5.613, 10.751], [0.696, 10.212, 7.535], [6.234, 0.973, 9.776], [8.223, 1.634, 6.573], [6.585, 2.603, 1.389], [5.156, 8.285, 5.883], [7.23, 7.052, 7.14], [2.863, 6.916, 3.593], [3.234, 4.46, 8.081]], "Sn": [[6.747, 9.885, 10.206], [8.838, 6.297, 0.866], [5.479, 4.237, 0.861], [6.76, 10.39, 3.327], [0.371, 1.561, 10.233], [4.02, 5.265, 3.577], [9.745, 0.442, 7.142], [4.089, 9.701, 1.69], [8.293, 3.165, 0.556], [6.95, 5.378, 8.645], [6.937, 9.096, 6.23], [0.847, 8.218, 7.016], [7.277, 5.49, 5.624], [4.244, 1.291, 9.542], [4.241, 3.507, 6.603], [8.982, 2.419, 4.788], [9.497, 7.806, 3.908], [1.252, 2.79, 4.624], [2.309, 3.875, 9.705], [4.26, 8.804, 7.595], [10.318, 5.127, 7.117]]}}, "run_times": ["r²SCAN response to a field in our DFT code, 4 runs (100 atoms): 30 to 34 s each on one H100."]}